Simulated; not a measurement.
{"formula": "Ag2PbGeS4", "space_group": "Ama2", "property": "dielectric response", "method": {"name": "r²SCAN perturbation theory, at 0 K", "program": "dft", "known_error": "In our tests of r²SCAN on salts of Pb or Bi, without spin–orbit coupling, the static permittivity was typically 17% from the measured one and up to 68% (12 crystals), and no electronic permittivity under 10 was compared with a measurement."}, "notes": ["r²SCAN can greatly overstate the polar distortion of a salt of Pb or Bi, and the frequencies and the static permittivity may then be well off.", "The indices and the reflectance, at normal incidence, hold well below the gap and above the vibrations, and the polarisability is by Clausius and Mossotti's relation. A single permittivity is a mean over directions, and the single index and the reflectance follow from the mean electronic permittivity. The principal indices are listed lowest first, and the birefringence is their spread.", "Tensors have x along a and y in the plane of a and b, and a Born tensor is that of the atom at its site's listed position, with a row for each direction of the field. An element's sites are numbered in the structure's order.", "The listed frequencies are harmonic, at Γ and transverse, with each degenerate set given once. Stability away from Γ wasn't calculated.", "The static permittivity is for a cell that keeps its shape, so it leaves out any part from a piezoelectric strain.", "The remaining notes are on the crystal's structure and ground state.", "r²SCAN puts Cu's and Ag's filled d levels too high, so such a compound's gap is typically 0.6 to 1.1 eV too narrow, and can close.", "With spin–orbit coupling a gap in r²SCAN is usually too narrow, so it needn't be nearer the real one than the gap without."], "caution": "Some of these results are doubtful; see the notes after them.", "values": {"static_permittivity": 26.9, "electronic_permittivity": 7.71, "ionic_permittivity": 19.2, "refractive_index": 2.78, "principal_refractive_indices": [2.75, 2.751, 2.831], "birefringence": 0.081, "reflectance_below_the_gap": 0.221, "electronic_polarisability_Å3_per_formula_unit": 30.1, "static_permittivity_tensor": [[42.8, 0, 0], [0, 17.2, 0], [0, 0, 20.7]], "electronic_permittivity_tensor": [[8.01, 0, 0], [0, 7.57, 0], [0, 0, 7.56]], "born_charges_e": [{"site": "Ag", "mean": 1.04, "tensor": [[0.95, -0.29, 0.07], [-0.28, 0.95, 0.24], [0.01, 0.28, 1.2]]}, {"site": "Pb", "mean": 3.94, "tensor": [[4.5, 0.48, 0], [0.97, 3.72, 0], [0, 0, 3.6]]}, {"site": "Ge", "mean": 3.06, "tensor": [[3.13, 0, 0], [0, 3.36, -0.07], [0, 0.08, 2.69]]}, {"site": "S1", "mean": -2.71, "tensor": [[-3.6, 0, 0], [0, -2.68, 0.41], [0, 0.42, -1.85]]}, {"site": "S2", "mean": -1.92, "tensor": [[-1.78, 0, 0], [0, -1.9, -0.74], [0, -0.54, -2.07]]}, {"site": "S3", "mean": -2.22, "tensor": [[-2.08, 0.36, -0.91], [0.35, -2.2, 0.56], [-0.73, 0.57, -2.39]]}], "infrared_active_frequencies_cm-1": [29, 36, 40, 42, 44, 47, 48, 59, 66, 67, 77, 92, 99, 102, 104, 111, 151, 163, 175, 192, 198, 201, 211, 232, 240, 253, 259, 266, 352, 354, 370, 372, 375, 384, 385], "permittivity_that_each_adds": [0.06, 4.76, 4.11, 0.22, 0.19, 0.07, 0.36, 0.08, 0.0, 2.4, 0.85, 0.62, 0.05, 1.0, 0.0, 1.46, 0.26, 0.06, 0.21, 0.02, 0.69, 0.1, 0.45, 0.0, 0.0, 0.18, 0.22, 0.05, 0.04, 0.0, 0.06, 0.21, 0.2, 0.04, 0.14], "other_optical_frequencies_cm-1": [7, 41, 47, 70, 119, 169, 217, 223, 246, 385], "highest_polar_longitudinal_frequency_cm-1": 401}, "structure": {"cell": {"a": 10.184, "b": 10.399, "c": 6.887}, "sites": [["Ag", "8c", 0.099, 0.117, 0], ["Pb", "4a", 0, 0, 0.484], ["Ge", "4b", 0.25, 0.2986, 0.4461], ["S", "4b", 0.25, 0.1172, 0.6148], ["S", "4b", 0.25, 0.4599, 0.6574], ["S", "8c", 0.0692, 0.3025, 0.2628]], "relaxed_in": "r²SCAN", "starting_structure": "a calculated one from the Materials Project"}, "ground_state": {"method": "r²SCAN", "program": "dft", "energy_above_hull_meV_per_atom": 0, "magnetic_order": "none"}, "notes_on_the_results": {"notes": ["Of the 19.2 that the ions add to the mean permittivity, 4.76 comes from the vibration at 36 cm⁻¹ (kinetic energy 44% Ag, 35% Pb and 15% S), 4.11 from that at 40 cm⁻¹ (84% Pb) and 2.40 from that at 67 cm⁻¹ (32% Pb, 31% Ag, 24% S and 13% Ge). The polar vibrations' mean frequency, weighted by what each adds and taken over inverse squares, is 50 cm⁻¹.", "The lowest optical vibration's kinetic energy is 79% Ag and 14% Pb, and the highest one's 68% S and 32% Ge.", "The lowest frequency is too near zero to tell whether the crystal would distort, since for such a vibration a real one under 20 cm⁻¹ can't be told from an imaginary one."]}, "run_times": {"this_property": ["r²SCAN DFPT Γ-point phonons, permittivity and Born charges with their ground state (16 atoms, 48 k-points, further k-points of its own for the field's response): 12 min on 4 vCPUs (Intel Xeon Platinum 8488C).", "r²SCAN DFPT Γ-point phonons with their ground state (16 atoms, 180 k-points): 8 s on one H100 GPU.", "Together these used 48 vCPU-minutes and 8 s of an H100."]}}